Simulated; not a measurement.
{"formula": "Zn4V2O9", "space_group": "P2_1", "property": "point defect", "of": {"defect": "V on Zn's site", "site": ["Zn", "2a", 0.285, 0.7031, 0.3885]}, "method": {"name": "r²SCAN supercell at one k-point, searched from several starting structures in PBEsol, relaxed in VASP, given its energies by single points in our DFT code, corrected for its size, and set against HSE06's band edges", "program": "VASP 6.6.1 for the supercells' structures, with our DFT code for their energies, our DFT code for the band edges and the permittivity, and pydefect 0.10.1 for the correction", "known_error": "This sort of defect wasn't checked systematically, but donors' levels deeper than 0.1 eV were 0.4 eV from measured ones on average, and anion vacancies' 0.6 eV; formation energies were 0.5 eV off for Schottky and Frenkel pairs, nearly all in halides, and a like calculation of neutral oxygen vacancies was 0.8 eV off. All those tests but the oxygen vacancies' had VASP's energies for the supercells, and not our DFT code's. The cells weren't relaxed again in our DFT code, which would usually change the energies only slightly. A capture's relaxation and emission peak are more sensitive to that."}, "notes": ["Where V has a partly filled d or f shell, its levels are less sure, since r²SCAN misplaces such a shell.", "Only the nearest neighbours are listed, so longer bonds may be left out. In such a compound of V, HSE06's gap may be too wide as well as too narrow, and the levels' depths err with it. The edges' error also passes into the formation energies of charged states, and of those with a shallow or localised carrier.", "The remaining notes are on the crystal's structure and ground state.", "In our tests on thirteen oxides of pentavalent V, the gap in r²SCAN was from 13% narrower than the measured one to 30% wider, and more often wider."], "caution": "Some of these results are doubtful; see the notes after them.", "values": {"host_band_gap_eV": 3.99, "stable_charges": [3, 2, 1, 0], "transition_levels": [{"charges": "+3/+2", "above_valence_band_eV": 2.01, "below_conduction_band_eV": 1.99}, {"charges": "+2/+1", "above_valence_band_eV": 2.39, "below_conduction_band_eV": 1.6}, {"charges": "+1/0", "above_valence_band_eV": 3.17, "below_conduction_band_eV": 0.82}], "formation_energy_with_fermi_level_at_valence_band_top_eV": {"+3": -6.38, "+2": -4.37, "+1": -1.98, "0": 1.19}, "formation_energy_with_fermi_level_in_mid_gap_eV": -0.39, "growth_for_these_energies": {"favours_the_defect": "most", "chemical_potentials_from_elements_at_0_K_eV": {"V": -3.36, "Zn": -0.99}, "in_equilibrium_with": ["the phases into which the crystal would decompose, in its place", "solid ZnO from the Materials Project", "solid V₅O₉"]}, "opposite_growth": {"chemical_potentials_from_elements_at_0_K_eV": {"V": -6.32, "Zn": -2.17}, "in_equilibrium_with": ["the phases into which the crystal would decompose, in its place", "O₂ gas at 1000 K and 1 bar", "solid ZnO from the Materials Project"], "adds_to_formation_energy_eV": 1.78}, "unpaired_electrons": {"+3": 0, "+2": 1, "+1": 2, "0": 3}, "capture_of_a_carrier": {"charge_before": 2, "captures": "hole", "zero_phonon_line_eV": 2.01, "relaxation_energy_eV": 0.98, "mean_phonon_energy_meV": 77, "huang_rhys_factor": 12.8, "classical_barrier_to_nonradiative_capture_eV": 0.27, "emission_peak_if_radiative_eV": 1.02, "emission_width_at_300_K_eV": 0.68}}, "structure": {"cell": {"a": 9.668, "b": 8.135, "c": 10.326, "beta": 117.27}, "sites": [["Zn", "2a", 0.0635, 0, 0.2366], ["Zn", "2a", 0.0664, 0.3882, 0.2273], ["Zn", "2a", 0.1936, 0.7517, 0.0823], ["Zn", "2a", 0.2518, 0.0068, 0.7402], ["Zn", "2a", 0.2607, 0.3816, 0.7376], ["Zn", "2a", 0.285, 0.7031, 0.3885], ["Zn", "2a", 0.3976, 0.4536, 0.2069], ["Zn", "2a", 0.4403, 0.0301, 0.2824], ["V", "2a", 0.0425, 0.7037, 0.5565], ["V", "2a", 0.144, 0.1748, 0.0035], ["V", "2a", 0.3598, 0.1894, 0.5202], ["V", "2a", 0.4678, 0.6776, 0.9696], ["O", "2a", 0.0115, 0.1824, 0.0794], ["O", "2a", 0.0581, 0.878, 0.6616], ["O", "2a", 0.0796, 0.5307, 0.6683], ["O", "2a", 0.0716, 0.3144, 0.8707], ["O", "2a", 0.131, 0.1964, 0.6013], ["O", "2a", 0.1377, 0.9768, 0.9455], ["O", "2a", 0.1848, 0.718, 0.5096], ["O", "2a", 0.1863, 0.1892, 0.3658], ["O", "2a", 0.2214, 0.5411, 0.2342], ["O", "2a", 0.2591, 0.8911, 0.2555], ["O", "2a", 0.3205, 0.2277, 0.1486], ["O", "2a", 0.3456, 0.195, 0.8852], ["O", "2a", 0.3461, 0.6294, 0.0454], ["O", "2a", 0.3825, 0.3713, 0.6076], ["O", "2a", 0.3972, 0.0253, 0.6404], ["O", "2a", 0.4154, 0.8555, 0.878], ["O", "2a", 0.4482, 0.5263, 0.8454], ["O", "2a", 0.4987, 0.1765, 0.4597]], "relaxed_in": "r²SCAN", "starting_structure": "a measured one from the Crystallography Open Database"}, "ground_state": {"method": "r²SCAN", "program": "our DFT code", "energy_above_hull_meV_per_atom": 8, "magnetic_order": "none"}, "notes_on_the_results": {"notes": ["Charges from +3 to −1 were calculated, in a supercell of 120 atoms whose images lie 10.4 Å apart. There, at one mean-value k-point, away from Γ, VASP relaxed 25 defect structures with PBEsol, and then, with r²SCAN, the best at each charge that the defect held. A relaxation stops, often at its first step in the second functional, once it is predicted to gain under 4 meV more in the first or 8 meV in the second, and that gain is counted. One that runs out of steps may have up to 50 meV left. The size correction (after Kumagai and Oba) uses a static permittivity of 10.6 to 14.1 by axis. Of three sites it is on the one that is lowest at a charge of +3, by 1.00 and 1.13 eV in PBEsol. Its other charges were started only there, and on another site its levels may differ. Of the eight sites that Zn has, only three were calculated.", "Aligned by the mean electrostatic potential, HSE06's valence-band top lies 0.80 eV below r²SCAN's, and its conduction-band bottom 0.51 eV above r²SCAN's, whose gap is 2.68 eV with the supercell's settings. Unless it is said below, a deep level stays put while those edges move, so its depth changes by that edge's shift.", "The formation energies and levels are from single points in our DFT code with r²SCAN, at the same k-point, on the structures that VASP relaxed: the perfect cell's and the defect's at charges of +3, +2, +1 and 0. The elements' energies are our DFT code's too, as the chemical potentials are. The structures, the spins, the orbitals that decide which states count and the relaxation that follows a capture are VASP's. So are r²SCAN's own gap and band edges above, and the energy by which the perfect crystal traps a carrier, which therefore compares only roughly with the energies here. Any other structure's energy is VASP's, plus the two codes' difference at the nearest of those charges.", "At a charge of +3, it has 4 O at 1.70 to 1.76 Å, where Zn had 4 O at 1.90 to 1.99 Å. At a charge of +2, with one unpaired electron and 79% of the atoms' spin on one V, it has 4 O at 1.75 to 1.86 Å, where Zn had 4 O at 1.90 to 1.99 Å. At a charge of +1, with two unpaired electrons and 79% of the atoms' spin on one V, it has 4 O at 1.82 to 1.93 Å, where Zn had 4 O at 1.90 to 1.99 Å. At a charge of 0, with three unpaired electrons and 73% of the atoms' spin on two V, it has 4 O at 1.83 to 1.94 Å, where Zn had 4 O at 1.90 to 1.99 Å.", "These energies put the crystal 8 meV per atom above its competing phases of other formulas, which is within the functional's error, so it is taken as level with them, which narrows the chemical potentials' range or fixes them.", "At a charge of +2 the defect can capture a hole from the valence-band top, which frees 2.01 eV. The atoms then move, by 2.5 amu^½ Å in mass-weighted distance, and give 0.98 eV to phonons, so the emission peaks at 1.02 eV. Of that relaxation, 0.34 eV is the correction for the cell's size, mostly for the ions' polarisation beyond it. The motion and its forces are only those within the cell. By the forces that set off that motion, the phonons' mean energy is 77 meV, and so the Huang–Rhys factor is 13. That makes the band 0.65 eV wide at half its height in the cold, and 0.68 eV at 300 K. The two states' parabolas cross 0.27 eV up, which is the classical barrier to capture without light. Any error in HSE06's gap passes into these energies. Stiff modes rule the phonons' mean energy, so the Huang–Rhys factor is a lower bound. This isn't the light of a transition within V's own d or f shells, which wasn't calculated. The hole is taken from its band's edge, though by this method it first traps itself in this crystal, by 0.64 eV, which would lower the zero-phonon line by as much. In our tests in GaN, this method's emission peaks were 0.15 to 0.9 eV too low.", "O₂ is taken as no richer than at 1000 K and 1 bar, and all else is at 0 K. With the Fermi level less than 2.19 eV above the valence-band top its energy is below zero, so it would form until it had pushed the Fermi level back."]}, "run_times": {"this_property": ["Our DFT code, r²SCAN single point, 6 runs: from 45 s (60 atoms, 16 k-points) to 7.3 min (120 atoms, 1 k-point, spin-polarised, charged cell) on 4 vCPUs (Intel Xeon), summing to 17 min.", "Our DFT code, HSE06 single point with band energies (60 atoms, 20 k-points, bands at 2 k-points): 34 min on 32 vCPUs (AMD EPYC).", "Our DFT code, r²SCAN single point with band energies (60 atoms, 30 k-points, bands at 4 k-points): 80 s on 4 vCPUs (AMD EPYC 9R45).", "Our DFT code, r²SCAN DFPT Γ-point phonons, permittivity and Born charges with their ground state (60 atoms, 24 k-points, further k-points of its own for the field's response): 14 min on 16 vCPUs (AMD EPYC).", "pydefect, finite-size charge corrections, 29 runs: 2 to 4 s each on 4 vCPUs, summing to 78 s.", "Its runs, timed or not, include those on the perfect crystal, and any on an element, but not those behind its hull of competing phases."]}}